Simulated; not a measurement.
{"material": "amorphous SiO₂/largely crystalline HfO₂ with an oxide layer of 75% Ga and 25% Al", "family": "dipole layers between amorphous silica and largely crystalline hafnia", "design": {"dopant": "Al", "codopant": "Ga", "share": 75}, "added_cations_1e14_per_cm2": {"Al": 1.81, "Ga": 5.44}, "method": "Learned potentials made this structure. NEP89 quenched the two films, and PET-MAD relaxed them, and then, with every mass set to 25 u, melted the middle of the stack at 5000 K, held it at 3200 K for 4.5 ps, cooled it to 1400 K in 9 ps and then to 100 K, and relaxed it. r²SCAN at 500 eV (PAW, Γ point, dipole correction) then relaxed it for up to 12 steps, towards 0.12 eV/Å. Atoms tagged 0 stayed where the potentials put them, and those tagged 2 moved as one body. The undoped stacks' and crystalline oxides' values were calculated beforehand in the DFT code, with the same PAW files. A threshold shift is the vacuum step of a blank, which is the same stack with a layer of HfO₂, less this stack's.", "check_against_measurements": "This method missed its check: for six elements, differences between mean shifts were 0.32 V off, where 0.25 was allowed and predicting no change gives 0.44. That supports a large change's direction, and not its size. The other quantities are unchecked. Measured with Al alone, in other stacks: +40 mV for each 10¹⁴/cm² (Suarez-Segovia et al., IEEE Electron Device Letters), and +0.12 V for 0.56 nm of its oxide (Zheng et al., IEEE Transactions on Electron Devices, 2022). No measured shift was compared for Ga.", "limits": "There is no silicon channel, gate metal or fixed charge, and the layer was put at the interface by hand. The potentials have no explicit long-range electrostatics. PET-MAD's energies favour large dipoles more than r²SCAN's do, so it probably exaggerates differences between layers. The slab's free faces can set its gap. The melt's height is fixed by an assumed volume for each oxide, which the added thickness mostly repeats.", "note": "This is one small glass. Its step scatters from glass to glass by 0.6 to 1.2 V, depending on the layer, so only the mean of many is a prediction. A state's shares are as the DFT code divides it among the atoms, and another division would give other shares.", "zero_of_the_shifts": "The blank only adds HfO₂ to HfO₂, which should shift nothing, yet its vacuum step lies 0.26 ± 0.05 V from that of the stack with no layer, for an unknown cause. So the zero of these shifts is unsure by about that much, and those from the blank were mostly more negative than the measured ones.", "threshold_shift_of_all_cells_V": {"mean": 0.098, "standard_error": 0.073, "cells": 128, "mean_from_the_stack_with_no_layer": 0.363}, "r2SCAN": {"vacuum_step_hafnia_less_silica_eV": -2.824, "slab_gap_eV": 3.046, "highest_filled_state_shares": {"O": 0.95, "Si": 0.03, "Hf": 0.0, "Ga": 0.02, "Al": 0.0}, "lowest_empty_state_shares": {"O": 0.41, "Si": 0.0, "Hf": 0.57, "Ga": 0.01, "Al": 0.0}, "threshold_shift_V": 1.147, "largest_force_left_eV_per_angstrom": 0.057, "dopants": {"Al": {"effective_coordination_number": 3.82, "oxygen_bond_angstrom": 1.765, "share_of_its_oxygens_on_Si": 0.12, "share_of_its_oxygens_on_Hf": 0.62}, "Ga": {"effective_coordination_number": 3.96, "oxygen_bond_angstrom": 1.856, "share_of_its_oxygens_on_Si": 0.35, "share_of_its_oxygens_on_Hf": 0.5}}, "Si_O_Si_bridges": 44, "oxygens_on_one_Si": 8, "O_O_bonds": 0}, "structure_from_the_learned_potentials": {"cell_angstrom": [10.5, 10.5, 29.0], "elements": "O O O O Si O O Si Si Si O O Si O O O O Si Si O O O O O Si Si O Si O O O O O Si Si Si O Si Si Si Si O O O O O O Si O O O O O O O O O O Si Si Si O O Si O O Si O O O Si O O O Hf O O Hf O O O Hf O O Hf O Hf Hf O O O O Hf Hf Hf O O O Hf Hf O O O O O O O Hf Hf Hf Hf O O Hf Hf O O O O Hf O O Hf Hf O Hf O Hf O O O Hf O O O O O O Hf O O O O O Ga Ga O O O Ga O O O Ga Al Ga Ga O O Al O O O O", "tags": "01001011111001110110111010011010100000000111001001101010000100000110111021211212122221222112111221122222221111111222111112112112121212122222121111111111111111111111", "positions_angstrom": [[6.782, 2.084, 7.675], [10.078, 8.442, 10.6], [2.41, 1.189, 8.472], [6.141, 0.869, 5.435], [1.652, 6.056, 12.165], [6.708, 7.78, 6.704], [5.584, 7.22, 12.394], [10.381, 2.225, 11.072], [10.201, 5.034, 9.981], [6.555, 8.533, 12.127], [3.938, 2.891, 14.299], [4.824, 8.987, 5.556], [7.979, 6.825, 7.122], [5.635, 1.9, 12.533], [4.874, 5.728, 10.341], [1.071, 5.408, 10.789], [10.348, 5.186, 8.357], [2.835, 1.989, 9.877], [8.779, 7.594, 10.068], [9.706, 1.882, 8.078], [1.446, 2.264, 10.638], [7.509, 8.914, 13.391], [9.035, 6.051, 10.485], [5.014, 4.557, 7.872], [5.274, 0.848, 11.338], [10.426, 5.354, 6.742], [1.465, 5.712, 6.29], [3.32, 1.576, 15.018], [1.994, 9.096, 9.618], [2.702, 5.34, 8.568], [9.736, 3.558, 10.399], [10.083, 3.88, 6.185], [10.094, 2.201, 12.628], [9.359, 0.531, 8.912], [7.016, 2.098, 6.062], [4.957, 0.007, 6.163], [5.346, 5.989, 5.614], [6.513, 0.741, 8.532], [1.21, 9.049, 8.196], [5.143, 7.518, 6.223], [9.977, 2.309, 6.531], [7.464, 8.184, 10.817], [1.54, 10.122, 11.856], [0.039, 9.98, 13.876], [9.336, 6.486, 6.246], [7.905, 10.429, 8.551], [3.755, 1.021, 10.816], [2.366, 6.455, 7.44], [0.948, 1.643, 6.196], [5.582, 9.819, 11.827], [6.193, 1.16, 10.042], [7.331, 5.355, 7.311], [1.638, 7.668, 11.974], [8.602, 1.874, 5.722], [3.702, 3.377, 9.741], [1.222, 7.476, 7.986], [6.362, 3.542, 5.662], [3.753, 7.246, 7.086], [2.174, 0.802, 6.876], [4.802, 5.84, 11.993], [5.979, 4.816, 6.592], [10.334, 9.829, 8.471], [5.356, 10.391, 7.761], [4.13, 4.898, 9.188], [1.809, 9.721, 6.848], [0.779, 5.636, 13.429], [5.391, 3.144, 13.561], [3.577, 0.885, 6.056], [9.588, 0.934, 10.442], [5.462, 4.547, 12.737], [1.133, 8.858, 10.979], [8.545, 7.534, 8.441], [7.556, 5.586, 21.738], [5.941, 1.663, 19.94], [2.304, 6.705, 22.035], [2.118, 1.739, 19.842], [9.625, 5.535, 16.001], [9.306, 1.453, 22.036], [5.774, 9.442, 19.676], [7.554, 8.112, 21.546], [8.897, 8.749, 15.985], [4.054, 4.121, 23.135], [4.046, 2.864, 21.552], [5.805, 8.077, 23.498], [2.304, 1.456, 22.036], [0.551, 6.87, 17.968], [5.806, 6.703, 22.03], [4.054, 9.37, 23.133], [2.307, 5.271, 23.565], [2.546, 1.906, 16.45], [9.348, 9.49, 19.253], [0.551, 8.111, 21.549], [7.648, 8.396, 19.495], [2.284, 0.479, 18.196], [4.199, 3.122, 19.437], [5.808, 5.269, 23.558], [0.553, 2.862, 21.554], [2.329, 9.509, 19.628], [5.729, 0.393, 18.302], [5.806, 1.454, 22.035], [9.305, 2.826, 23.506], [2.302, 8.078, 23.504], [5.805, 0.018, 23.561], [2.306, 0.02, 23.562], [4.054, 0.339, 21.743], [7.554, 2.862, 21.551], [0.485, 4.222, 17.959], [9.334, 5.632, 17.906], [7.572, 3.049, 19.431], [0.31, 2.884, 19.489], [4.001, 8.25, 19.399], [4.063, 6.721, 17.934], [7.385, 9.743, 17.694], [0.554, 9.367, 23.133], [7.555, 9.366, 23.132], [9.306, 0.016, 23.563], [9.19, 4.262, 19.556], [0.798, 9.595, 17.586], [7.493, 7.081, 17.804], [9.503, 10.44, 17.266], [9.237, 7.006, 19.833], [7.556, 0.337, 21.744], [2.232, 5.724, 17.915], [5.848, 5.691, 18.282], [9.304, 8.075, 23.501], [0.58, 8.323, 19.378], [2.311, 6.992, 19.846], [7.556, 4.12, 23.131], [4.884, 4.059, 17.44], [9.304, 5.269, 23.56], [2.066, 0.991, 14.156], [0.556, 4.118, 23.138], [0.396, 1.607, 17.811], [5.804, 2.829, 23.503], [4.093, 1.531, 18.268], [0.556, 0.335, 21.743], [0.557, 5.584, 21.744], [2.304, 2.828, 23.508], [9.307, 6.703, 22.031], [4.046, 8.114, 21.549], [9.186, 1.736, 19.876], [4.054, 5.588, 21.744], [7.028, 1.939, 17.665], [1.918, 4.96, 16.081], [0.096, 1.454, 14.167], [6.38, 3.291, 16.531], [4.497, 0.525, 15.386], [2.829, 8.669, 14.727], [0.278, 3.163, 15.036], [1.853, 9.647, 13.58], [7.476, 4.488, 17.642], [3.234, 5.738, 12.369], [4.016, 9.585, 17.678], [8.871, 9.61, 14.334], [7.286, 8.35, 16.514], [1.196, 3.127, 16.579], [4.252, 9.191, 15.667], [6.488, 3.196, 14.769], [5.818, 6.966, 19.879], [0.429, 4.985, 14.956], [5.886, 4.293, 19.77], [2.652, 4.291, 19.217], [9.206, 0.801, 15.467], [5.754, 8.225, 15.833]]}, "structure_after_r2SCAN": {"cell_angstrom": [10.5, 10.5, 29.0], "elements": "O O O O Si O O Si Si Si O O Si O O O O Si Si O O O O O Si Si O Si O O O O O Si Si Si O Si Si Si Si O O O O O O Si O O O O O O O O O O Si Si Si O O Si O O Si O O O Si O O O Hf O O Hf O O O Hf O O Hf O Hf Hf O O O O Hf Hf Hf O O O Hf Hf O O O O O O O Hf Hf Hf Hf O O Hf Hf O O O O Hf O O Hf Hf O Hf O Hf O O O Hf O O O O O O Hf O O O O O Ga Ga O O O Ga O O O Ga Al Ga Ga O O Al O O O O", "tags": "01001011111001110110111010011010100000000111001001101010000100000110111021211212122221222112111221122222221111111222111112112112121212122222121111111111111111111111", "positions_angstrom": [[6.782, 2.084, 7.675], [9.974, 8.462, 10.59], [2.41, 1.189, 8.472], [6.141, 0.869, 5.435], [1.516, 6.114, 12.15], [6.708, 7.78, 6.704], [5.462, 7.191, 12.41], [10.336, 2.265, 11.019], [10.13, 5.056, 9.96], [6.412, 8.497, 12.095], [3.716, 2.881, 14.244], [4.824, 8.987, 5.556], [7.979, 6.825, 7.122], [5.487, 1.845, 12.532], [4.806, 5.757, 10.353], [0.992, 5.454, 10.767], [10.348, 5.186, 8.357], [2.796, 2.014, 9.859], [8.696, 7.593, 10.066], [9.706, 1.882, 8.078], [1.403, 2.331, 10.598], [7.292, 8.865, 13.416], [8.953, 6.051, 10.482], [5.014, 4.557, 7.872], [5.181, 0.813, 11.299], [10.426, 5.354, 6.742], [1.465, 5.712, 6.29], [3.03, 1.645, 15.032], [1.955, 9.086, 9.642], [2.702, 5.34, 8.568], [9.66, 3.578, 10.349], [10.083, 3.88, 6.185], [10.023, 2.302, 12.57], [9.359, 0.531, 8.912], [7.016, 2.098, 6.062], [4.957, 0.007, 6.163], [5.346, 5.989, 5.614], [6.513, 0.741, 8.532], [1.21, 9.049, 8.196], [5.143, 7.518, 6.223], [9.977, 2.309, 6.531], [7.367, 8.161, 10.819], [1.33, 10.197, 11.813], [-0.236, 10.049, 13.838], [9.336, 6.486, 6.246], [7.905, 10.429, 8.551], [3.666, 1.006, 10.8], [2.366, 6.455, 7.44], [0.948, 1.643, 6.196], [5.45, 9.781, 11.783], [6.147, 1.134, 10.046], [7.331, 5.355, 7.311], [1.505, 7.731, 11.999], [8.602, 1.874, 5.722], [3.701, 3.377, 9.745], [1.222, 7.476, 7.986], [6.362, 3.542, 5.662], [3.753, 7.246, 7.086], [2.174, 0.802, 6.876], [4.657, 5.84, 11.987], [5.979, 4.816, 6.592], [10.334, 9.829, 8.471], [5.356, 10.391, 7.761], [4.13, 4.898, 9.188], [1.809, 9.721, 6.848], [0.583, 5.691, 13.374], [5.179, 3.107, 13.501], [3.577, 0.885, 6.056], [9.563, 0.945, 10.44], [5.264, 4.509, 12.697], [1.02, 8.891, 10.956], [8.545, 7.534, 8.441], [7.055, 5.672, 21.631], [5.482, 1.749, 19.832], [1.803, 6.791, 21.928], [1.587, 1.8, 19.767], [9.232, 5.614, 15.865], [8.805, 1.539, 21.929], [5.291, 9.523, 19.568], [7.053, 8.198, 21.439], [8.532, 8.813, 15.986], [3.553, 4.207, 23.028], [3.545, 2.95, 21.445], [5.304, 8.163, 23.391], [1.803, 1.542, 21.929], [0.078, 6.952, 17.875], [5.305, 6.789, 21.923], [3.552, 9.456, 23.026], [1.806, 5.357, 23.458], [2.193, 2.039, 16.415], [8.854, 9.57, 19.19], [0.05, 8.197, 21.442], [7.166, 8.461, 19.385], [1.788, 0.548, 18.136], [3.754, 3.206, 19.331], [5.306, 5.355, 23.452], [0.051, 2.948, 21.447], [1.848, 9.576, 19.558], [5.25, 0.457, 18.178], [5.304, 1.54, 21.928], [8.804, 2.912, 23.4], [1.801, 8.164, 23.397], [5.303, 0.104, 23.454], [1.804, 0.106, 23.456], [3.553, 0.425, 21.636], [7.053, 2.947, 21.444], [0.031, 4.308, 17.866], [8.883, 5.699, 17.749], [7.096, 3.136, 19.329], [-0.176, 2.965, 19.383], [3.52, 8.316, 19.298], [3.588, 6.765, 17.846], [6.914, 9.795, 17.59], [0.053, 9.453, 23.026], [7.054, 9.452, 23.025], [8.804, 0.102, 23.456], [8.714, 4.342, 19.443], [0.298, 9.684, 17.538], [7.059, 7.132, 17.698], [9.011, 10.556, 17.215], [8.756, 7.091, 19.752], [7.054, 0.423, 21.638], [1.755, 5.801, 17.842], [5.384, 5.774, 18.149], [8.803, 8.161, 23.394], [0.084, 8.406, 19.277], [1.82, 7.06, 19.751], [7.055, 4.206, 23.024], [4.468, 4.066, 17.351], [8.803, 5.355, 23.454], [1.8, 1.035, 14.172], [0.054, 4.204, 23.031], [-0.05, 1.702, 17.704], [5.303, 2.915, 23.396], [3.595, 1.543, 18.286], [0.054, 0.421, 21.636], [0.056, 5.67, 21.638], [1.802, 2.914, 23.401], [8.806, 6.789, 21.924], [3.545, 8.2, 21.442], [8.702, 1.81, 19.766], [3.553, 5.674, 21.637], [6.615, 1.974, 17.587], [1.515, 5.023, 16.014], [-0.2, 1.504, 14.121], [5.987, 3.332, 16.449], [4.19, 0.602, 15.53], [2.478, 8.73, 14.699], [-0.126, 3.225, 14.981], [1.567, 9.721, 13.529], [7.03, 4.557, 17.529], [3.093, 5.791, 12.378], [3.523, 9.607, 17.608], [8.62, 9.637, 14.316], [6.889, 8.403, 16.403], [0.804, 3.213, 16.507], [3.867, 9.235, 15.665], [6.249, 3.181, 14.725], [5.345, 7.038, 19.759], [0.057, 5.038, 14.842], [5.42, 4.398, 19.669], [2.196, 4.354, 19.124], [8.852, 0.849, 15.388], [5.335, 8.22, 15.794]]}, "run_times": ["melt and quench of 2 cells with the learned potential PET-MAD, 64 runs (164 atoms): 2,758 to 4,999 s each on 4 vCPUs (AMD EPYC, Intel Xeon).", "r²SCAN relaxation, 128 runs (164 atoms): 114 to 558 s each on 16 vCPUs (AMD EPYC, Intel Xeon).", "HSE06 single point, 4 runs (164 atoms): 427 to 525 s each on 16 vCPUs (AMD EPYC)."]}